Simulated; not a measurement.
{"formula": "La4PTeSe2", "space_group": "P2/m", "property": "relaxed structure and formation energy", "method": {"name": "r²SCAN+rVV10", "program": "dft"}, "notes": ["A learned potential took the relaxation's first steps, and DFT finished it. No distortion of lower symmetry was looked for, except any that an order of spins or orbitals brings, so the crystal may be unstable against one.", "The values with spin–orbit coupling rest on a further run, with no atom moved. All the others leave it out.", "The hull is built from a list of measured and predicted phases of these elements, in the same method. Most of those were relaxed by a learned potential and then loosely by DFT, which in a few left the potential's cell as it was.", "The states at the Fermi level are averaged over about 0.1 eV.", "A label such as La1 counts that element's sites, in the structure's order.", "Our list of phases has no other structure of this formula, so none was compared."], "values": {"formation_energy_eV_per_atom": -2.075, "energy_above_hull_meV_per_atom": 27, "cohesive_energy_eV_per_atom": 5.62, "band_gap_eV": 0.0, "states_at_fermi_level_per_eV_per_atom": 0.46, "unenhanced_sommerfeld_coefficient_mJ_per_K2_per_mol_of_atoms": 1.09, "density_g_per_cm3": 6.15, "volume_Å3_per_atom": 29.42, "magnetic_order": "none", "formation_energy_with_spin_orbit_eV_per_atom": -2.073, "band_gap_with_spin_orbit_eV": 0.0, "states_at_fermi_level_with_spin_orbit_per_eV_per_atom": 0.46, "dimensions_of_bonding": 3, "is_polar": false, "nearest_neighbours_Å": {"La–P": 2.98, "La–Se": 2.99, "La–Te": 3.18}, "neighbours": {"La1": "1 P at 2.98 Å, 3 Se (2 at 2.99 and 1 at 3.20 Å) and 2 Te at 3.19 Å [LaPSe₃Te₂ octahedron, angles 85 to 93°]", "La2": "2 P at 3.00 Å, 3 Se (1 at 3.00 and 2 at 3.18 Å) and 1 Te at 3.18 Å [LaP₂Se₃Te octahedron, angles 86 to 93°]", "P": "6 La (2 at 2.98 and 4 at 3.00 Å)", "Te": "6 La (2 at 3.18 and 4 at 3.19 Å)", "Se1": "6 La (4 at 2.99 and 2 at 3.00 Å)", "Se2": "6 La (4 at 3.18 and 2 at 3.20 Å)"}, "lowest_mixture_of_other_formulas": [{"formula": "La3PSe2", "space_group": "C2/m", "share_of_atoms": 0.5, "formation_energy_eV_per_atom": -2.187, "structure_is_by_analogy": true}, {"formula": "La6PTe5", "space_group": "C2/m", "share_of_atoms": 0.3, "formation_energy_eV_per_atom": -1.871, "structure_is_from": "Alexandria"}, {"formula": "La6PSe5", "space_group": "C2/m", "share_of_atoms": 0.2, "formation_energy_eV_per_atom": -2.236, "structure_is_from": "Alexandria"}], "energy_above_that_mixture_meV_per_atom": 27}, "structure": {"cell": {"a": 7.495, "b": 4.339, "c": 7.666, "beta": 109.25}, "sites": [["La", "2m", 0.2565, 0, 0.7738], ["La", "2n", 0.2426, 0.5, 0.2287], ["P", "1a", 0, 0, 0], ["Te", "1f", 0, 0.5, 0.5], ["Se", "1e", 0.5, 0.5, 0], ["Se", "1g", 0.5, 0, 0.5]], "relaxed_in": "r²SCAN+rVV10", "before_relaxation": {"source": "a calculated one from the Alexandria database", "space_group": "P2/m", "cell": {"a": 7.523, "b": 4.345, "c": 7.687, "beta": 109.09}, "sites": [["La", "2m", 0.256, 0, 0.7741], ["La", "2n", 0.2416, 0.5, 0.2281], ["P", "1a", 0, 0, 0], ["Te", "1f", 0, 0.5, 0.5], ["Se", "1e", 0.5, 0.5, 0], ["Se", "1g", 0.5, 0, 0.5]]}}, "notes_on_the_results": {"notes": ["Through its 1 P, 2 Te and 3 Se, La1 shares edges with 12 La, and corners with 6 La (La–P/Se/Te–La 180°). Through its 2 P, 1 Te and 3 Se, La2 shares edges with 12 La, and corners with 6 La (La–P/Se/Te–La 180°).", "The formation energy is relative to double hcp La, black P (measured enthalpies usually start from red P or else from white P, which lies higher), trigonal Te and trigonal Se.", "No lower state came from starting with parallel spins."], "on_the_method": {"known_error": "On compounds with a large volume per atom in our tests, it missed measured formation enthalpies by 0.06 eV per atom and volumes by 1.7% on average. Its competing phases and elements may have used any of our builds. Put on one zero, their energies agreed within 0.13 meV per atom in nine of ten, but about one magnetic run in fifty ended in another state."}}, "run_times": {"relaxation_and_ground_state": ["The learned potential PET-MAD, first guess at the structure, which DFT may not use (8 atoms): 15 s on 4 vCPUs (AMD EPYC).", "r²SCAN+rVV10 single point, 2 runs (8 atoms): 14 s (128 k-points, light settings) and 20 s (48 k-points, spin-polarised) on 4 vCPUs (AMD EPYC).", "r²SCAN+rVV10 single point, 3 runs (8 atoms): from 8 s (128 k-points, spin-polarised, light settings) to 11 s (384 k-points) on 16 vCPUs (AMD EPYC), summing to 30 s.", "r²SCAN+rVV10 relaxation (8 atoms, 168 k-points, 5 steps): 10 s on 16 vCPUs (Intel Xeon).", "r²SCAN+rVV10 single point with band energies (8 atoms, 200 k-points, bands at 295 k-points): 16 s on 16 vCPUs (AMD EPYC).", "r²SCAN+rVV10 single point with density of states (8 atoms, 80 k-points, 640-point k-mesh for the density of states): 10 s on 16 vCPUs (AMD EPYC).", "r²SCAN+rVV10+SOC single point with density of states (8 atoms, 80 k-points, 640-point k-mesh for the density of states): 53 s on 16 vCPUs (AMD EPYC).", "Together these used 35 vCPU-minutes."]}}